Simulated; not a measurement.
{"formula": "PtCuAgIn", "space_group": "F-43m", "property": "orbital make-up of the electronic states", "method": {"name": "r²SCAN, with Löwdin's projections of the states", "program": "our DFT code", "known_error": "In our tests on 61 crystals, our DFT code and VASP agreed within 0.05 eV on a centre and 1 point on a share nine times in ten, but another choice of orbitals often changes a share by 10 to 60% of itself, and typically moves a centre by 0.1 eV, or by 0.3 for an early metal's d and 0.7 for a metal's p."}, "notes": ["Our DFT code projects the states on free atoms' orbitals, made orthogonal by Löwdin's method, and our own script averages over energy, so counts and shares are approximate.", "A shell's centre is the mean energy of the middle 80% of its filled states, over all its element's atoms, and its marks are the means around their 10% and 90% points. Its count includes its share of the bonds, so a formally empty shell has one too.", "Energies are from the Fermi level, and states are counted down to −12 eV, or −17 for In 5s and In 5p. A shell may have gaps between its marks, so its centre is a mean and needn't be a level. Weight in a distant band can pull a mark far out, and the centre too.", "Densities of states are of both spins, and are converged to about 5%, except beside narrow peaks and in dips. Those at the Fermi level are averaged over about 0.1 eV, so beside a steep edge they take in its tail.", "The rest of the states lies in shells that aren't named, such as most elements' outer s, or in no orbital, as between the atoms. Most metals' empty p shells aren't projected on, so their neighbours' counts and shares take in part of that weight.", "These states are calculated without spin–orbit coupling, which would split In 5p and Pt 5d."], "structure": {"cell": {"a": 6.363}, "sites": [["Pt", "4a", 0, 0, 0], ["Cu", "4c", 0.25, 0.25, 0.25], ["Ag", "4b", 0.5, 0.5, 0.5], ["In", "4d", 0.75, 0.75, 0.75]], "relaxed_in": "r²SCAN", "starting_structure": "a calculated one from the Alexandria database"}, "values": {"filled_shells": {"Pt 5d": {"electrons_per_atom": 9.2, "centre_eV": -3.2, "lower_mark_eV": -5.1, "upper_mark_eV": -1.6}, "Cu 3d": {"electrons_per_atom": 9.8, "centre_eV": -2.53, "lower_mark_eV": -4.0, "upper_mark_eV": -1.8}, "Ag 4d": {"electrons_per_atom": 9.8, "centre_eV": -5.42, "lower_mark_eV": -6.3, "upper_mark_eV": -3.6}, "In 5s": {"electrons_per_atom": 1.2, "centre_eV": -6.74, "lower_mark_eV": -8.9, "upper_mark_eV": -1.9}, "In 5p": {"electrons_per_atom": 2.5, "centre_eV": -3.9, "lower_mark_eV": -6.9, "upper_mark_eV": -0.6}}, "states_at_the_fermi_level_per_eV_per_atom": 0.31, "mean_states_per_eV_per_atom_in_ranges_from_the_fermi_level": {"−1.5 to 0 eV": 0.37, "−0.3 to 0 eV": 0.32, "0 to 0.3 eV": 0.3, "0 to 1.5 eV": 0.26}, "shares_at_the_fermi_level_percent": {"In 5p": 35, "Pt 5d": 23, "Cu 3d": 9, "In 5s": 7, "Ag 4d": 4, "the rest": 23}, "states_at_the_fermi_level_per_eV_per_atom_of_its_element": {"Pt 5d": 0.28, "Cu 3d": 0.11, "Ag 4d": 0.054, "In 5s": 0.083, "In 5p": 0.43}}, "ground_state": {"method": "r²SCAN", "program": "our DFT code", "energy_above_hull_meV_per_atom": 116, "magnetic_order": "none"}, "notes_on_the_results": {"notes": ["Within 1.5 eV of the Fermi level the density of states, per eV and atom and averaged over about 0.1 eV, is highest (0.45) at the lower end of that range. Within 1.5 eV of the Fermi level it is lowest (0.22) at the upper end of that range."]}, "run_times": {"this_property": ["Our DFT code, r²SCAN single point with density of states (4 atoms, 10×10×10 k-mesh, 18×18×18 k-mesh for the density of states): 32 s on 4 vCPUs (Intel Xeon)."]}}